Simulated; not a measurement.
{"formula": "Ti4VNi3", "space_group": "P4/mmm", "property": "magnetocrystalline anisotropy and orbital moments", "method": {"name": "r²SCAN with spin–orbit coupling, in the projected form, by second variation, summed by tetrahedra", "program": "dft", "known_error": "On 20 ferromagnetic metals in our tests, given their measured structures and orders, it had the measured easy direction for 16 and the anisotropy constant within a factor of two for 10, but another order can reverse its sign. r²SCAN has no unique form for spins that can tilt. On 60 random magnets with small cells, in the DFT code but with smearing, older PAW data and coarser k-meshes, the spin–orbit part in its multicollinear form, which we trust less, differed from the projected form's by a median of 21%, and had the other sign for 6. In the projected form, second variation came within 10% of self-consistent runs for 56 of the 58 of those that had both."}, "notes": ["The anisotropy is for 0 K, and includes the dipolar energy. We haven't tested the orbital moments against measurements.", "The remaining notes are on the crystal's structure and ground state.", "r²SCAN can give a metal moments that are too large, or that the real one lacks, and can choose the wrong order."], "caution": "The crystal's structure or ground state is in some doubt; see the notes after the results.", "values": {"anisotropy_constant_MJ_per_m3": 0.023, "anisotropy_energy_meV_per_magnetic_atom": 0.0079, "easy_axis": "c", "direction_is_clear_of_the_k_point_error": true, "orbital_moments_μB": {"spins along c": {"V": -0.017, "Ni1": 0.03, "Ni2": 0.002}, "spins along a": {"V": -0.018, "Ni1": 0.038, "Ni2": 0.006}}}, "structure": {"cell": {"a": 3.046, "c": 11.996}, "sites": [["Ti", "2g", 0, 0, 0.1357], ["Ti", "2g", 0, 0, 0.3804], ["V", "1c", 0.5, 0.5, 0], ["Ni", "1d", 0.5, 0.5, 0.5], ["Ni", "2h", 0.5, 0.5, 0.26]], "relaxed_in": "r²SCAN", "starting_structure": "a calculated one from the Alexandria database"}, "ground_state": {"method": "r²SCAN", "program": "dft", "energy_above_hull_meV_per_atom": 49, "magnetic_order": "antiferromagnetic", "kind_of_order_is_decided_in_this_method": false}, "notes_on_the_results": {"notes": ["In the calculated order, spins are opposed in all of the Ni1–Ni1 pairs at 3.05 Å and in all of the V–V pairs at 3.05 Å. An element's sites are numbered as they come in the structure. The real crystal's pattern can be another.", "Spin–orbit coupling is added to the collinear state by second variation. In r²SCAN the spin moments within atomic spheres are V ±1.69, Ni1 ±0.62, Ni2 ±0.09 μB. The magnetic atoms are taken to be those of V and Ni1.", "The easy axis is c. Spins at right angles to it, along a, cost 0.0079 meV per magnetic atom more, so K = 0.0227 MJ/m³, to within about 0.0113 from the k-points and how they are summed.", "In meV per magnetic atom, the energy along a less that along c is made of −0.0097 from spin–orbit coupling in second variation with smearing, +0.0078 from removing the smearing and +0.0098 from the dipolar fields between the atoms (without a sample's shape). Half the change in each element's spin–orbit energy is Ti −0.0001, V −0.0027, Ni −0.0068. That splits what two elements cause together equally between them, and would add up to the first part if second order were exact. The shares leave out what removing the smearing adds, so they are at best a rough guide to which element causes the anisotropy.", "Orbital moments are means over a site's atoms, projected on orthogonalised (Löwdin) atomic orbitals, in second variation, and positive where parallel to the atom's spin.", "The dipolar part is summed over the spin density of the run without spin–orbit coupling. It leaves out each atom's field on itself, taking an atom to be all the points that lie nearest to it. With touching spheres as the atoms, it would be +0.0099 meV per magnetic atom, in place of +0.0098.", "In its projected form, r²SCAN sees the spin density only along the direction that is being tested, so a tilt of the spins away from that direction has no exchange field.", "The finest k-mesh has 1,728 points. The directions' energies are summed on it by tetrahedra, which have no smearing but converge more slowly with the k-mesh. The density, the spin and orbital moments and the elements' shares have a Gaussian smearing of 0.1 eV. The PAW data and the cutoff, of 528 eV, are the defaults of the DFT code.", "The remaining notes are on the crystal's structure and ground state.", "The magnetic order is undecided, since the lowest states are too close to rank with confidence."]}, "run_times": {"this_property": ["r²SCAN single point (16 atoms, 216 k-points, spin-polarised): 41 s on 8 vCPUs (Intel Xeon).", "NumPy and SciPy, dipolar sum over the spin density: 8 s on 8 vCPUs (Intel Xeon).", "r²SCAN single point with force-theorem magnetic anisotropy, continued from the converged state (16 atoms, 216 k-points, 1,728-point k-mesh for the non-self-consistent bands, spin-polarised): 5.4 min on 8 vCPUs (Intel Xeon).", "Together these used 50 vCPU-minutes."]}}